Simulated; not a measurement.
{"formula": "CsCoHfS3", "space_group": "P2_1/m", "property": "effective masses", "method": {"name": "r²SCAN without spin–orbit coupling or phonons, as the bare bands' conductivity masses, averaged over each edge's carriers at 300 K", "program": "The DFT code and BoltzTraP2 26.3.1", "known_error": "We have no test on magnets or on bands as narrow as its holes', whose masses depend strongly on the functional, and whose real carriers often hop as small polarons."}, "notes": ["A carrier's mass is the harmonic mean over directions.", "The distance to the next band is the least at one k-point, among the states within 0.1 eV of the edge.", "The moments are held in their order, which a real crystal may have lost at 300 K. Another order, even of nearly the same energy, can halve or double a heavy mass.", "Coordinates of k are in the reciprocal axes of the conventional cell.", "The remaining notes are on the crystal's structure and ground state.", "r²SCAN's large moments can open a gap in a chalcogenide or pnictide of Fe, Co or Ni that is really a metal, as FeSe is, though a real gap may also be over twice as wide.", "r²SCAN can choose the wrong magnetic order, or give one to a crystal that really has none."], "caution": "Some of these results are doubtful; see the notes after them.", "structure": {"cell": {"a": 9.097, "b": 3.723, "c": 9.681, "beta": 116.1}, "sites": [["Cs", "2e", 0.2345, 0.25, 0.2561], ["Co", "2e", 0.0796, 0.25, 0.6058], ["Hf", "2e", 0.6869, 0.25, 0.1613], ["S", "2e", 0.1312, 0.25, 0.8594], ["S", "2e", 0.52, 0.25, 0.8596], ["S", "2e", 0.7962, 0.25, 0.4473]], "relaxed_in": "r²SCAN", "starting_structure": "a calculated one from the Alexandria database"}, "values": {"electron_mass_mₑ": 0.72, "electron_masses_by_direction_mₑ": {"along b": 0.32, "at 10° from the normal to the bc plane": 1.3, "at 10° from c": 3.8}, "electron_density_of_states_mass_mₑ": 1.1, "effective_density_of_conduction_states_at_300_K_per_cm3": 2.7e+19, "conduction_bottom_at": "zone-boundary point k = (0, 0, 0.5)", "distance_to_the_next_conduction_band_of_its_spin_eV": 0.26, "hole_mass_mₑ": 4.3, "hole_masses_by_direction_mₑ": {"along b": 2.0, "at 11° from the normal to the bc plane": 8.5, "at 11° from c": 14}, "hole_density_of_states_mass_mₑ": 6.5, "effective_density_of_valence_states_at_300_K_per_cm3": 4.1e+20, "valence_top_at": "near k = (0.04, 0.09, −0.01)", "distance_to_the_next_valence_band_of_its_spin_eV": 0.4}, "ground_state": {"method": "r²SCAN", "program": "dft", "energy_above_hull_meV_per_atom": 0, "magnetic_order": "antiferromagnetic"}, "notes_on_the_results": {"notes": ["HSE06 puts the valence top at Γ, so the holes' masses may differ from these.", "The gap of these bands, 0.71 eV, is well under HSE06's, 1.24, but HSE06 can overstate the gaps of such compounds, so either may be the nearer.", "The remaining notes are on the crystal's structure and ground state.", "Against the structure on which the magnetic orders were first compared, the lowest one's relaxation shifts atoms by up to 0.10 Å."]}, "run_times": {"this_property": ["r²SCAN single point with band energies, 6 runs (12 atoms, 140 k-points, spin-polarised): from 37 s (bands at 1 k-point) to 2.2 min (bands at 320 k-points) on 16 vCPUs (Intel Xeon), summing to 8.7 min.", "BoltzTraP2, band interpolation and Boltzmann transport (12 atoms, 6 bands, 562 irreducible k-points): 6 s on 4 vCPUs (Intel Xeon).", "Together these used 2.3 vCPU-hours."]}}